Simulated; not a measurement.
{"fragment": "CH2C(O)CCHCHC", "formula": "C6H4O", "face": "Rh(211)", "about": "Part of a network of reactions for the thermal atomic layer deposition of Rh on itself. The slab was cut from the crystal at rev-vdW-DF2's lattice (a = 3.811 Å), and is 8.4 Å thick, with its lowest 50% of atoms held. It has (111) terraces three atoms wide, between (100) steps. In rev-vdW-DF2's tests of this slab with Cl, CO and an adatom, a finer k-mesh than the energies' moved an energy of adsorption by up to 0.02 eV (1.3%), a wider cell (where the site was the same) by 0.006 eV (0.4%), and more held layers by 0.03 eV (1.7%), where the percentages are of those energies' mean size. The clean slab has no moment in rev-vdW-DF2, but r²SCAN+rVV10 has a magnetic state that is 2 meV an atom lower, which isn't used.", "method": "Plane-wave PAW DFT. rev-vdW-DF2 made the structures and vibrations, from starts that learned potentials proposed, and r²SCAN+rVV10, optB88-vdW and RPBE are single points on those structures. optB88-vdW is close kin to rev-vdW-DF2, so their agreement shows little, and RPBE has no dispersion, so it binds large fragments too weakly. A star marks what is adsorbed. Each fragment is alone in its cell on a clean face, where a film that grows is crowded and rough. Energies are electronic, with no zero-point energy unless they say so. The slab is Rh72, with its lowest 36 atoms held, in a cell of 1.07 nm² by 25 Å, with a dipole correction. Its k-mesh is 2×2 shifted for structures and 3×3 for energies, which are extrapolated from a Gaussian smearing of 0.2 eV. Each energy had a search for lower electronic states. rev-vdW-DF2's also tested for a magnet, and the other methods have spin only where it found one. Free molecules and solids were relaxed in rev-vdW-DF2 too, in cells and meshes of their own, and each method has one cutoff for them and the slab. Atoms count as bonded within 1.22 times the sum of their covalent radii plus 0.1 Å, and hollows of different stacking aren't told apart. Wavenumbers are with the slab held still, so by the reduced mass the stretch of a bond to one of its atoms is too low, by up to about half where that atom is much the lighter.", "search": "The learned potential PET-MAD relaxed 112 starts, which were made by docking it at random sites. It then tried 96 changes to the lowest. Another learned potential relaxed 144 more starts. DFT relaxed 2 of the proposed structures.", "known_errors": ["Against 9 binding energies of H, O and small molecules on Ru, Rh and Ir, derived from measurements, the mean absolute error was 0.33 eV (29% of the mean size) in rev-vdW-DF2, 0.49 (43%) in r²SCAN+rVV10, 0.33 (29%) in optB88-vdW and 0.29 (25%) in RPBE. In rev-vdW-DF2, all of them were too strong. RPBE's error is mostly that of NH₃ and two alkanes, which it binds too weakly or not at all. In rev-vdW-DF2, 7 differences between them of over 0.2 eV (0.61 on average) were 25% off, and 100% had the right sign. So rev-vdW-DF2 missed our pass mark (0.2 eV and 25%, with differences under 50% off and 85% right in sign). Trends between faces are barely tested. No measured case had a halogen, a precursor or a large ligand, or was on Mo or a compound.", "A random 75 early fragments were searched again, about three times as hard and from another seed. In rev-vdW-DF2 that found a state over 0.1 eV lower (3% of a mean formation energy) in 6 of them, by at most 0.8 eV. The larger ones among them had had about 50 to 65 starts on PET-MAD, where later ones have 112."], "first_starts_that_became_something_else_on_PET-MAD": {"cyclo[C(CHCHC)C(O)CH2]*": 3, "cyclo[C(CH2)CCHCHCO]*": 1, "cyclo[C(O)CCHCHCCH2]*": 1, "cyclo[C(O)CCH(CHC)CH2]*": 1, "others": 1}, "formation_energy_eV": {"reaction": "6 CH4(g) + H2O(g) → CH2C(O)CCHCHC* + 11 H2(g)", "rev-vdW-DF2": 5.42, "r²SCAN+rVV10": 5.97, "optB88-vdW": 5.49, "RPBE": 8.11, "range": "2.69 eV, 43% of their mean size (0.55 eV without RPBE)", "signs": "agree"}, "in_rev-vdW-DF2": {"bonded": "C to 3 Rh; C to 1 Rh (×3); C to 2 Rh; O to 1 Rh", "bonds_to_the_slab_Å": {"C1–Rh(s)": [1.99, 2.0, 2.01], "C2–Rh(s)": [2.27], "C4–Rh(s)": [2.41], "C6–Rh(s)": [2.02, 2.04], "C8–Rh(s)": [2.17], "O11–Rh(s)": [2.1]}, "own_bonds_Å": {"C1–C2": 1.45, "C2–C4": 1.44, "C4–C6": 1.46, "C6–C7": 1.48, "C7–C8": 1.45, "C7–O11": 1.29}, "bader_charge_e": -0.88, "bader_charges_e": {"C1": -0.33, "C2": -0.06, "C4": -0.07, "C6": -0.2, "C7": 0.76, "C8": -0.12, "O11": -1.07}, "work_function_eV": {"clean": 5.15, "with_it": 4.72}, "d_band_centre_of_the_bonded_atoms_when_clean_eV": -1.77, "largest_move_of_a_slab_atom_Å": 0.2, "wavenumbers_cm-1": "133 139 236 257 282 333 345 352 366 427 497 565 582 621 699 704 751 831 886 915 983 1000 1086 1152 1223 1292 1337 1341 1396 2968 3008 3022 3058", "poses_and_their_eV_above_it_on_the_structures_mesh": [["C to 3 Rh; C to 1 Rh (×3); C to 2 Rh; O to 1 Rh", 0.0], ["C to 3 Rh; C to 1 Rh (×4); C to 2 Rh; O to 1 Rh", 0.31]], "structure_Å": "C1 0.00 0.00 0.20; C2 -0.78 -0.75 1.18; H3 -0.23 -1.31 1.95; C4 -2.15 -0.41 1.46; H5 -2.51 -0.66 2.47; C6 -2.95 0.55 0.72; C7 -3.60 1.76 1.28; C8 -2.79 2.93 1.52; H9 -3.32 3.74 2.04; H10 -1.79 2.71 1.91; O11 -4.88 1.78 1.48; Rh(s) -0.61 -0.81 -1.51; Rh(s) -0.25 1.80 -0.62; Rh(s) 1.84 0.04 -0.60; Rh(s) -1.93 -2.39 0.11; Rh(s) -2.70 0.95 -1.26; Rh(s) -4.18 -0.87 -0.02; Rh(s) -2.37 3.50 -0.53; Rh(s) -6.17 0.93 0.07"}, "run_times": ["a search for a fragment's poses with the learned potential PET-MAD (83 atoms): 696 s on 16 vCPUs (AMD EPYC).", "relaxations with a learned potential, and not DFT (83 atoms): 34 s on one shared H100.", "rev-vdW-DF2 relaxation of a slab, 3 runs (72 to 83 atoms): 34 to 149 s each on 16 vCPUs (AMD EPYC).", "rev-vdW-DF2 single point on a slab, with a search for lower electronic states, 3 runs (72 to 83 atoms): 25 to 677 s each on 16 vCPUs (AMD EPYC, Intel Xeon).", "r²SCAN+rVV10 single point on a slab, with a search for lower electronic states, 2 runs (72 to 83 atoms): 122 to 249 s each on 16 vCPUs (AMD EPYC).", "optB88-vdW single point on a slab, with a search for lower electronic states, 2 runs (72 to 83 atoms): 38 to 210 s each on 16 vCPUs (AMD EPYC, Intel Xeon).", "RPBE single point on a slab, with a search for lower electronic states, 2 runs (72 to 83 atoms): 29 to 89 s each on 16 vCPUs (AMD EPYC, Intel Xeon).", "rev-vdW-DF2 force constants of an adsorbate by finite differences in the DFT code, 2 runs (83 atoms): 687 to 785 s each on 16 vCPUs (AMD EPYC)."]}